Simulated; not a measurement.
{"formula": "HfZrTiNi4As4", "space_group": "Pm", "property": "orbital make-up of the electronic states", "method": {"name": "r²SCAN, with Löwdin's projections of the states", "program": "our DFT code", "known_error": "In our tests on 61 crystals, our DFT code and VASP agreed within 0.05 eV on a centre and 1 point on a share nine times in ten, but another choice of orbitals often changes a share by 10 to 60% of itself, and typically moves a centre by 0.1 eV, or by 0.3 for an early metal's d and 0.7 for a metal's p."}, "notes": ["Our DFT code projects the states on free atoms' orbitals, made orthogonal by Löwdin's method, and our own script averages over energy, so counts and shares are approximate.", "A shell's centre is the mean energy of the middle 80% of its filled states, over all its element's atoms, and its marks are the means around their 10% and 90% points. Its count includes its share of the bonds, so a formally empty shell has one too.", "Energies are from the Fermi level, and states are counted down to −12 eV, or −17 for Hf 5d, Zr 4d, Ti 3d, As 4s and As 4p. A shell may have gaps between its marks, so its centre is a mean and needn't be a level. Weight in a distant band can pull a mark far out, and the centre too.", "Densities of states are of both spins, and are converged to about 5%, except beside narrow peaks and in dips. Those at the Fermi level are averaged over about 0.1 eV, so beside a steep edge they take in its tail.", "The rest of the states lies in shells that aren't named, such as most elements' outer s, or in no orbital, as between the atoms. Most metals' empty p shells aren't projected on, so their neighbours' counts and shares take in part of that weight.", "These states are calculated without spin–orbit coupling, which would split Hf 5d."], "values": {"filled_shells": {"Hf 5d": {"electrons_per_atom": 3.2, "centre_eV": -3.37, "lower_mark_eV": null, "upper_mark_eV": -0.8}, "Zr 4d": {"electrons_per_atom": 3.2, "centre_eV": -3.16, "lower_mark_eV": -8.1, "upper_mark_eV": -0.8}, "Ti 3d": {"electrons_per_atom": 3.0, "centre_eV": -2.29, "lower_mark_eV": -6.1, "upper_mark_eV": -0.6}, "Ni 3d": {"electrons_per_atom": 8.9, "centre_eV": -2.32, "lower_mark_eV": -4.2, "upper_mark_eV": -1.0}, "As 4s": {"electrons_per_atom": 1.5, "centre_eV": -12.31, "lower_mark_eV": -13.3, "upper_mark_eV": -8.8}, "As 4p": {"electrons_per_atom": 3.8, "centre_eV": -4.52, "lower_mark_eV": -6.6, "upper_mark_eV": -1.6}}, "states_at_the_fermi_level_per_eV_per_atom": 0.23, "mean_states_per_eV_per_atom_in_ranges_from_the_fermi_level": {"−1.5 to 0 eV": 0.65, "−0.3 to 0 eV": 0.18, "0 to 0.3 eV": 0.55, "0 to 1.5 eV": 0.61}, "shares_at_the_fermi_level_percent": {"Ni 3d": 35, "Ti 3d": 25, "Zr 4d": 12, "As 4p": 12, "Hf 5d": 10, "As 4s": 1, "the rest": 4}, "states_at_the_fermi_level_per_eV_per_atom_of_its_element": {"Hf 5d": 0.25, "Zr 4d": 0.3, "Ti 3d": 0.62, "Ni 3d": 0.22, "As 4s": 0.008, "As 4p": 0.076}}, "structure": {"cell": {"a": 6.328, "b": 3.777, "c": 7.139, "beta": 90.34}, "sites": [["Hf", "1a", 0, 0, 0], ["Zr", "1b", 0.462, 0.5, 0.5096], ["Ti", "1a", 0.5118, 0, 0.1334], ["Ni", "1a", 0.1264, 0, 0.3735], ["Ni", "1a", 0.6, 0, 0.7649], ["Ni", "1b", 0.3415, 0.5, 0.8809], ["Ni", "1b", 0.8374, 0.5, 0.2603], ["As", "1a", 0.216, 0, 0.6943], ["As", "1a", 0.7574, 0, 0.4444], ["As", "1b", 0.2244, 0.5, 0.1939], ["As", "1b", 0.7154, 0.5, 0.9315]], "relaxed_in": "r²SCAN", "starting_structure": "a calculated one from the Open Quantum Materials Database"}, "ground_state": {"method": "r²SCAN", "program": "our DFT code", "energy_above_hull_meV_per_atom": 27, "magnetic_order": "none"}, "notes_on_the_results": {"notes": ["Part of Hf 5d lies far down, among the s bands, which pull its lower mark down to −9.1 eV, so that isn't given as a value.", "Within 1.5 eV of the Fermi level the density of states, per eV and atom and averaged over about 0.1 eV, is highest (1.06) at −0.65 eV. Within 1.5 eV of the Fermi level it is lowest (0.16) at −0.10 eV."]}, "run_times": {"this_property": ["Our DFT code, r²SCAN single point with density of states (11 atoms, 300 k-points, 1,683-point k-mesh for the density of states): 86 s on 16 vCPUs (AMD EPYC)."]}}